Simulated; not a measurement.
{"material": "amorphous SiO₂/largely crystalline HfO₂ with an oxide layer of 75% Ba and 25% Ag", "family": "dipole layers between amorphous silica and largely crystalline hafnia", "design": {"dopant": "Ba", "codopant": "Ag", "share": 25}, "added_cations_1e14_per_cm2": {"Ag": 1.81, "Ba": 5.44}, "method": "Learned potentials made this structure. NEP89 quenched the two films, and PET-MAD relaxed them, and then, with every mass set to 25 u, melted the middle of the stack at 5000 K, held it at 3200 K for 4.5 ps, cooled it to 1400 K in 9 ps and then to 100 K, and relaxed it. r²SCAN at 500 eV (PAW, Γ point, dipole correction) then relaxed it for up to 12 steps, towards 0.12 eV/Å. Atoms tagged 0 stayed where the potentials put them, and those tagged 2 moved as one body. The undoped stacks' and crystalline oxides' values were calculated beforehand in the DFT code, with the same PAW files. A threshold shift is the vacuum step of a blank, which is the same stack with a layer of HfO₂, less this stack's.", "check_against_measurements": "This method missed its check: for six elements, differences between mean shifts were 0.32 V off, where 0.25 was allowed and predicting no change gives 0.44. That supports a large change's direction, and not its size. The other quantities are unchecked. No measured shift was compared for Ag. No measured shift was compared for Ba.", "limits": "There is no silicon channel, gate metal or fixed charge, and the layer was put at the interface by hand. The potentials have no explicit long-range electrostatics. PET-MAD's energies favour large dipoles more than r²SCAN's do, so it probably exaggerates differences between layers. The slab's free faces can set its gap. The melt's height is fixed by an assumed volume for each oxide, which the added thickness mostly repeats.", "note": "This is one small glass. Its step scatters from glass to glass by 0.6 to 1.2 V, depending on the layer, so only the mean of many is a prediction. A state's shares are as the DFT code divides it among the atoms, and another division would give other shares.", "zero_of_the_shifts": "The blank only adds HfO₂ to HfO₂, which should shift nothing, yet its vacuum step lies 0.26 ± 0.05 V from that of the stack with no layer, for an unknown cause. So the zero of these shifts is unsure by about that much, and those from the blank were mostly more negative than the measured ones.", "threshold_shift_of_all_cells_V": {"mean": -1.365, "standard_error": 0.095, "cells": 126, "mean_from_the_stack_with_no_layer": -1.102}, "r2SCAN": {"vacuum_step_hafnia_less_silica_eV": 0.168, "slab_gap_eV": 3.433, "highest_filled_state_shares": {"O": 0.95, "Si": 0.0, "Hf": 0.04, "Ba": 0.0, "Ag": 0.0}, "lowest_empty_state_shares": {"O": 0.6, "Si": 0.14, "Hf": 0.0, "Ba": 0.02, "Ag": 0.24}, "threshold_shift_V": -1.738, "largest_force_left_eV_per_angstrom": 0.118, "dopants": {"Ag": {"effective_coordination_number": 2.03, "oxygen_bond_angstrom": 2.126, "share_of_its_oxygens_on_Si": 1.0, "share_of_its_oxygens_on_Hf": 0.0}, "Ba": {"effective_coordination_number": 5.41, "oxygen_bond_angstrom": 2.713, "share_of_its_oxygens_on_Si": 0.54, "share_of_its_oxygens_on_Hf": 0.61}}, "Si_O_Si_bridges": 41, "oxygens_on_one_Si": 14, "O_O_bonds": 0}, "structure_from_the_learned_potentials": {"cell_angstrom": [10.5, 10.5, 29.0], "elements": "O Si Si O O Si Si O O Si O O O O O O Si Si O O O O O Si O O O O O Si O O Si Si Si O O O O O Si O Si O O Si O Si O O O O O O Si Si Si O Si O Si O O O O O Si Si Si O O O O O O O Hf O O Hf Hf O Hf O Hf O O Hf O O O Hf O O Hf O Hf O O Hf O O O O Hf O O O Hf Hf O O O Hf O Hf O Hf O O O Hf O Hf O Hf O O O Hf O O Hf O O Hf O Hf O O O Hf O O O Ba O O O O Ba Ag Ba Ag Ba O Ba O Ba", "tags": "011101101001001000001100111100000101100011010011010001100011010011011000122121121211212112122221111211222212211222212111211221121211122122112122111111111111111", "positions_angstrom": [[3.617, 1.126, 7.21], [1.445, 1.175, 10.562], [7.649, 5.269, 14.73], [8.238, 0.909, 10.163], [2.63, 7.328, 5.383], [7.0, 5.757, 11.713], [2.982, 2.5, 12.983], [6.095, 4.151, 5.62], [5.901, 6.53, 10.788], [1.507, 3.139, 6.006], [9.418, 0.23, 5.837], [1.912, 8.108, 9.84], [2.141, 4.634, 5.767], [0.182, 6.115, 5.829], [5.975, 2.739, 9.95], [10.441, 2.784, 5.674], [6.279, 2.517, 5.81], [1.749, 6.162, 6.159], [7.219, 9.412, 6.689], [8.988, 1.961, 7.76], [2.679, 3.952, 13.536], [9.323, 2.102, 12.393], [2.459, 2.173, 5.109], [8.832, 9.543, 6.79], [7.432, 6.194, 13.261], [4.586, 8.709, 10.859], [8.357, 5.846, 10.829], [1.045, 8.032, 12.457], [9.32, 8.074, 6.394], [2.61, 7.685, 8.479], [4.846, 8.746, 6.15], [6.202, 2.205, 7.409], [6.778, 5.261, 6.611], [8.277, 1.07, 11.798], [9.443, 6.507, 6.765], [0.174, 1.546, 9.627], [6.765, 1.662, 12.198], [1.699, 2.822, 7.601], [9.465, 6.393, 8.397], [7.808, 2.2, 5.359], [0.821, 8.527, 10.975], [6.385, 4.286, 11.917], [3.26, 8.761, 5.926], [9.85, 8.046, 10.432], [5.09, 1.649, 5.094], [9.194, 1.832, 6.135], [2.738, 1.499, 9.614], [3.903, 8.347, 15.877], [9.324, 9.931, 8.288], [0.374, 5.586, 10.498], [3.969, 6.852, 8.792], [2.619, 8.9, 7.404], [6.53, 4.688, 8.11], [2.988, 1.35, 14.145], [5.841, 2.817, 11.561], [3.077, 2.262, 8.237], [6.088, 8.315, 7.056], [6.265, 6.781, 6.566], [9.633, 6.473, 10.019], [1.771, 2.061, 11.888], [3.602, 1.123, 5.579], [4.359, 2.481, 12.094], [8.343, 5.433, 6.266], [1.749, 6.509, 7.767], [8.257, 10.121, 12.532], [1.159, 10.161, 11.021], [5.746, 3.326, 8.488], [9.306, 0.924, 8.976], [5.09, 7.589, 9.833], [5.972, 8.356, 8.689], [3.092, 10.142, 5.076], [4.138, 3.494, 8.337], [9.277, 4.944, 14.848], [0.239, 7.981, 21.9], [0.288, 9.732, 23.855], [6.862, 7.945, 18.218], [1.654, 9.73, 22.38], [0.365, 10.397, 14.848], [1.636, 0.744, 17.84], [6.903, 2.723, 22.399], [7.362, 5.896, 18.05], [5.492, 0.978, 21.91], [8.311, 2.303, 18.723], [1.293, 6.076, 20.211], [9.494, 4.474, 23.491], [9.318, 2.984, 20.315], [8.347, 9.728, 23.92], [0.19, 4.348, 19.751], [6.423, 6.222, 20.087], [8.014, 4.473, 22.112], [6.758, 2.577, 20.23], [6.903, 6.224, 22.398], [3.09, 9.728, 23.914], [8.348, 6.228, 23.92], [1.654, 2.729, 22.377], [4.685, 9.888, 18.623], [5.442, 8.054, 19.808], [3.843, 5.16, 18.893], [0.008, 2.852, 18.236], [6.906, 9.725, 22.394], [1.535, 9.993, 20.135], [4.222, 2.382, 19.601], [5.533, 2.724, 23.871], [5.487, 4.473, 21.912], [1.653, 6.23, 22.38], [2.769, 7.98, 22.096], [6.374, 4.24, 18.199], [8.017, 7.975, 22.107], [9.493, 7.976, 23.49], [5.171, 4.118, 19.79], [3.68, 7.538, 14.515], [5.488, 7.969, 21.912], [8.347, 2.723, 23.924], [9.495, 0.977, 23.489], [5.534, 6.222, 23.871], [2.594, 9.495, 18.417], [0.237, 4.479, 21.899], [5.523, 0.952, 19.749], [8.471, 3.182, 16.896], [6.709, 1.03, 18.06], [0.29, 2.729, 23.856], [2.39, 6.434, 18.517], [7.354, 6.235, 16.027], [4.236, 4.477, 23.492], [5.532, 9.726, 23.861], [1.647, 0.896, 15.711], [9.17, 5.523, 18.67], [2.771, 0.978, 22.094], [9.284, 0.55, 19.037], [4.236, 7.976, 23.492], [6.594, 9.663, 20.341], [1.157, 5.108, 17.58], [0.57, 1.261, 19.599], [2.767, 4.482, 22.096], [0.289, 6.228, 23.857], [6.626, 9.67, 17.16], [0.242, 0.983, 21.898], [4.237, 0.976, 23.491], [2.861, 9.604, 16.212], [1.546, 2.891, 20.302], [8.02, 0.976, 22.104], [10.272, 4.01, 16.573], [3.09, 2.729, 23.907], [3.09, 6.231, 23.912], [6.634, 4.05, 14.686], [3.214, 9.368, 12.92], [8.087, 9.881, 15.998], [5.331, 9.14, 15.798], [3.79, 7.252, 17.071], [1.261, 8.103, 18.042], [4.263, 5.064, 15.294], [0.892, 4.239, 9.021], [8.169, 1.708, 14.837], [6.463, 9.339, 11.696], [9.709, 8.352, 19.57], [3.489, 7.906, 19.611], [9.429, 8.476, 14.226], [0.675, 2.689, 15.478], [0.19, 4.242, 12.688]]}, "structure_after_r2SCAN": {"cell_angstrom": [10.5, 10.5, 29.0], "elements": "O Si Si O O Si Si O O Si O O O O O O Si Si O O O O O Si O O O O O Si O O Si Si Si O O O O O Si O Si O O Si O Si O O O O O O Si Si Si O Si O Si O O O O O Si Si Si O O O O O O O Hf O O Hf Hf O Hf O Hf O O Hf O O O Hf O O Hf O Hf O O Hf O O O O Hf O O O Hf Hf O O O Hf O Hf O Hf O O O Hf O Hf O Hf O O O Hf O O Hf O O Hf O Hf O O O Hf O O O Ba O O O O Ba Ag Ba Ag Ba O Ba O Ba", "tags": "011101101001001000001100111100000101100011010011010001100011010011011000122121121211212112122221111211222212211222212111211221121211122122112122111111111111111", "positions_angstrom": [[3.617, 1.126, 7.21], [1.436, 1.243, 10.556], [7.424, 5.478, 14.638], [8.2, 0.929, 10.126], [2.63, 7.328, 5.383], [6.993, 5.802, 11.654], [2.942, 2.68, 12.929], [6.095, 4.151, 5.62], [5.869, 6.438, 10.673], [1.507, 3.139, 6.006], [9.418, 0.23, 5.837], [1.944, 8.152, 9.844], [2.141, 4.634, 5.767], [0.182, 6.115, 5.829], [5.945, 2.729, 9.945], [10.441, 2.784, 5.674], [6.279, 2.517, 5.81], [1.749, 6.162, 6.159], [7.219, 9.412, 6.689], [8.988, 1.961, 7.76], [2.636, 4.137, 13.455], [9.286, 2.163, 12.31], [2.459, 2.173, 5.109], [8.832, 9.543, 6.79], [7.242, 6.378, 13.172], [4.634, 8.682, 10.871], [8.391, 5.974, 10.847], [1.057, 8.127, 12.478], [9.32, 8.074, 6.394], [2.61, 7.685, 8.479], [4.846, 8.746, 6.15], [6.202, 2.205, 7.409], [6.778, 5.261, 6.611], [8.258, 1.093, 11.76], [9.443, 6.507, 6.765], [0.164, 1.548, 9.606], [6.732, 1.643, 12.18], [1.699, 2.822, 7.601], [9.465, 6.393, 8.397], [7.808, 2.2, 5.359], [0.857, 8.593, 10.988], [6.566, 4.264, 11.839], [3.26, 8.761, 5.926], [9.905, 8.113, 10.395], [5.09, 1.649, 5.094], [9.194, 1.832, 6.135], [2.742, 1.492, 9.602], [3.624, 8.62, 15.789], [9.324, 9.931, 8.288], [0.405, 5.642, 10.479], [3.969, 6.852, 8.792], [2.619, 8.9, 7.404], [6.53, 4.688, 8.11], [2.836, 1.525, 14.073], [5.859, 2.849, 11.559], [3.077, 2.262, 8.237], [6.088, 8.315, 7.056], [6.265, 6.781, 6.566], [9.668, 6.54, 10.012], [1.752, 2.239, 11.798], [3.602, 1.123, 5.579], [4.363, 2.614, 12.107], [8.343, 5.433, 6.266], [1.749, 6.509, 7.767], [8.298, 10.136, 12.466], [1.208, 10.229, 11.041], [5.746, 3.326, 8.488], [9.294, 0.925, 8.972], [5.09, 7.573, 9.816], [5.972, 8.356, 8.689], [3.092, 10.142, 5.076], [4.138, 3.494, 8.337], [9.064, 5.22, 14.733], [-0.117, 8.302, 21.715], [-0.068, 10.053, 23.67], [6.568, 8.259, 18.057], [1.298, 10.052, 22.195], [-0.011, 10.775, 14.82], [1.348, 1.055, 17.679], [6.546, 3.045, 22.213], [7.05, 6.213, 17.929], [5.135, 1.3, 21.725], [7.974, 2.613, 18.529], [0.991, 6.371, 20.04], [9.138, 4.796, 23.305], [9.002, 3.241, 20.136], [7.99, 10.049, 23.735], [-0.154, 4.658, 19.605], [6.042, 6.521, 19.887], [7.658, 4.795, 21.926], [6.418, 2.897, 20.034], [6.546, 6.546, 22.213], [2.733, 10.05, 23.729], [7.992, 6.549, 23.735], [1.297, 3.051, 22.192], [4.347, 10.187, 18.457], [5.085, 8.376, 19.621], [3.527, 5.405, 18.573], [-0.269, 3.185, 18.084], [6.55, 10.047, 22.208], [1.168, 10.293, 19.957], [3.906, 2.696, 19.356], [5.176, 3.045, 23.685], [5.131, 4.794, 21.727], [1.296, 6.552, 22.194], [2.412, 8.302, 21.911], [6.074, 4.538, 18.011], [7.661, 8.297, 21.921], [9.136, 8.298, 23.305], [4.836, 4.43, 19.589], [3.408, 7.697, 14.502], [5.132, 8.291, 21.726], [7.991, 3.045, 23.738], [9.139, 1.298, 23.304], [5.177, 6.543, 23.686], [2.266, 9.786, 18.275], [-0.119, 4.8, 21.713], [5.198, 1.266, 19.556], [8.218, 3.461, 16.714], [6.398, 1.318, 17.858], [-0.066, 3.051, 23.67], [2.075, 6.737, 18.376], [7.084, 6.471, 15.902], [3.88, 4.799, 23.307], [5.176, 10.047, 23.676], [1.41, 1.165, 15.593], [8.844, 5.845, 18.571], [2.415, 1.299, 21.909], [8.97, 0.869, 18.787], [3.88, 8.298, 23.307], [6.257, 9.981, 20.151], [0.845, 5.483, 17.367], [0.227, 1.588, 19.435], [2.411, 4.804, 21.911], [-0.068, 6.549, 23.671], [6.321, 9.95, 16.977], [-0.114, 1.305, 21.713], [3.881, 1.298, 23.305], [2.533, 9.849, 16.051], [1.222, 3.21, 20.13], [7.663, 1.298, 21.918], [10.038, 4.294, 16.415], [2.734, 3.05, 23.722], [2.734, 6.552, 23.726], [6.423, 4.255, 14.588], [3.306, 9.544, 12.862], [7.809, 10.006, 15.851], [5.009, 9.473, 15.595], [3.604, 7.645, 17.073], [0.948, 8.393, 17.848], [4.116, 5.262, 15.402], [0.911, 4.243, 9.053], [8.124, 1.825, 14.766], [6.53, 9.294, 11.662], [9.376, 8.693, 19.382], [3.127, 8.217, 19.504], [9.424, 8.6, 14.271], [0.5, 3.005, 15.324], [0.121, 4.348, 12.703]]}, "run_times": ["melt and quench of 2 cells with the learned potential PET-MAD, 64 runs (159 atoms): 2,078 to 5,082 s each on 4 vCPUs (AMD EPYC, Intel Xeon).", "r²SCAN relaxation, 126 runs (159 atoms): 127 to 819 s each on 16 vCPUs (AMD EPYC, Intel Xeon).", "HSE06 single point, 4 runs (159 atoms): 568 to 1,014 s each on 16 vCPUs (AMD EPYC, Intel Xeon)."]}